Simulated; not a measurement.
{"formula": "CsRbSiTe3", "space_group": "C2/m", "property": "relaxed structure and formation energy", "method": {"name": "r²SCAN+rVV10", "program": "dft"}, "notes": ["A learned potential took the relaxation's first steps, and DFT finished it. No distortion of lower symmetry was looked for, except any that an order of spins or orbitals brings, so the crystal may be unstable against one.", "The values with spin–orbit coupling rest on a further run, with no atom moved. All the others leave it out.", "The hull is built from a list of measured and predicted phases of these elements, in the same method. Most of those were relaxed by a learned potential and then loosely by DFT, which in a few left the potential's cell as it was.", "A label such as Te1 counts that element's sites, in the structure's order.", "The formation energy is relative to bcc Cs, bcc Rb, diamond Si and trigonal Te.", "Our list of phases has no other structure of this formula, so none was compared.", "Without spin–orbit coupling, a narrow gap in r²SCAN+rVV10 of a compound of Sb, Te, Hg or Tl can be too wide as well as too narrow."], "structure": {"cell": {"a": 14.75, "b": 7.671, "c": 10.776, "beta": 124.48}, "sites": [["Cs", "4i", 0.2, 0, 0.8264], ["Rb", "4i", 0.4115, 0, 0.6329], ["Si", "4i", 0.1196, 0, 0.187], ["Te", "4g", 0, 0.2462, 0], ["Te", "4i", 0.1112, 0, 0.4082], ["Te", "4i", 0.305, 0, 0.2392]], "relaxed_in": "r²SCAN+rVV10", "before_relaxation": {"source": "a calculated one from the Open Quantum Materials Database", "space_group": "C2/m", "cell": {"a": 15.342, "b": 7.821, "c": 11.16, "beta": 125.29}, "sites": [["Cs", "4i", 0.1926, 0, 0.8207], ["Rb", "4i", 0.4078, 0, 0.6191], ["Si", "4i", 0.1179, 0, 0.1817], ["Te", "4g", 0, 0.2441, 0], ["Te", "4i", 0.1132, 0, 0.4005], ["Te", "4i", 0.2978, 0, 0.2295]]}}, "values": {"formation_energy_eV_per_atom": -0.819, "energy_above_hull_meV_per_atom": 6, "cohesive_energy_eV_per_atom": 3.14, "band_gap_eV": 1.18, "gap_is_direct": false, "least_direct_gap_eV": 1.29, "density_g_per_cm3": 4.16, "volume_Å3_per_atom": 41.88, "magnetic_order": "none", "formation_energy_with_spin_orbit_eV_per_atom": -0.814, "band_gap_with_spin_orbit_eV": 1.17, "least_direct_gap_with_spin_orbit_eV": 1.23, "dimensions_of_bonding": 3, "is_polar": false, "nearest_neighbours_Å": {"Si–Te": 2.46, "Rb–Te": 3.59, "Cs–Te": 3.78}, "neighbours": {"Cs": "7 Te at 3.78 to 4.18 Å [2 more Te at 4.69 Å]", "Rb": "7 Te at 3.59 to 3.91 Å", "Si": "4 Te (2 at 2.46 and 2 at 2.59 Å) [SiTe₄ tetrahedron, angles 94 to 116°]", "Te1": "2 Si at 2.59 Å (86° apart), 2 Rb at 3.91 Å and 2 Cs at 4.18 Å", "Te2": "1 Si at 2.46 Å, 3 Rb (1 at 3.65 and 2 at 3.85 Å) and 2 Cs at 3.78 and 3.92 Å", "Te3": "1 Si at 2.46 Å, 2 Rb at 3.59 Å and 3 Cs (1 at 3.79 and 2 at 3.89 Å)"}, "shortest_distances_of_other_pairs_Å": {"Si–Si": 3.55}, "lowest_mixture_of_other_formulas": [{"formula": "Rb3SiTe3", "space_group": "C2/m", "share_of_atoms": 0.389, "formation_energy_eV_per_atom": -0.982, "structure_is_by_analogy": true}, {"formula": "Cs4Si2Te7", "space_group": "C2/c", "share_of_atoms": 0.361, "formation_energy_eV_per_atom": -0.796, "structure_is_by_analogy": true}, {"formula": "Cs2Si2Te5", "space_group": "C2/c", "share_of_atoms": 0.25, "formation_energy_eV_per_atom": -0.623, "structure_is_by_analogy": true}], "energy_above_that_mixture_meV_per_atom": 6}, "notes_on_the_results": {"notes": ["Through its 4 Te, Si shares an edge with 1 Si. That count leaves out Cs and Rb.", "The relaxed crystal is itself among the listed phases, one from OQMD.", "No moments survive from a start with parallel spins.", "The band gap is indirect, from Γ to the zone-boundary point k = (1, 0, −0.5). The least direct gap lies at the zone-boundary point k = (1, 0, −0.5). Here k is in the reciprocal axes of the conventional cell."], "on_the_method": {"known_error": "On compounds with a large volume per atom in our tests, it missed measured formation enthalpies by 0.06 eV per atom and volumes by 1.7% on average. Its competing phases and elements may have used any of our builds. Put on one zero, their energies agreed within 0.13 meV per atom in nine of ten, but about one magnetic run in fifty ended in another state."}}, "run_times": {"relaxation_and_ground_state": ["The learned potential PET-MAD, first guess at the structure, which DFT may not use (12 atoms): 10 s on 4 vCPUs (AMD EPYC).", "r²SCAN+rVV10 single point, 2 runs (12 atoms): 17 s (16 k-points) and 37 s (18 k-points, spin-polarised) on 4 vCPUs (Intel Xeon).", "r²SCAN+rVV10 relaxation, 2 runs (12 atoms): 9 s (18 k-points, 7 steps) and 20 s (96 k-points, 4 steps) on 16 vCPUs (Intel Xeon).", "r²SCAN+rVV10 single point with band energies, 2 runs (12 atoms, 24 k-points): 17 s (bands at 60 k-points) and 17 s (bands at 23 k-points) on 16 vCPUs (Intel Xeon).", "r²SCAN+rVV10+SOC single point with band energies (12 atoms, 16 k-points, bands at 8 k-points): 13 s on 16 vCPUs (Intel Xeon).", "Together these used 25 vCPU-minutes."]}}